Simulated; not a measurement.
{"formula": "BaFeB", "space_group": "P4/nmm", "property": "plasma frequency and Fermi velocity", "method": {"name": "r²SCAN+rVV10", "program": "The DFT code and BoltzTraP2 26.3.1", "known_error": "In our tests on 28 metals, its plasma frequencies missed the measured ones by 13% in the median and were mostly too high, most of all in the magnets Fe and FeSn, at 1.7 and 2.6 times the measured."}, "notes": ["BoltzTraP2 interpolated the bands from 1368 irreducible k-points. The sums over the Fermi surface are at 300 K, without spin–orbit coupling. The plasma frequency is Drude's, unscreened. All electrons are taken to have one mean free path λ, which isn't calculated. Correlations that make electrons heavier are left out.", "These are the figures of the magnetic order that is given, and can change much with that order.", "The remaining notes are on the crystal's structure and ground state.", "r²SCAN puts the magnetic metals Cr, Fe and Co too low in energy beside many of their compounds, so one that has been made can seem unstable, most of all where that element is among its competing phases.", "r²SCAN+rVV10 can give a metal moments that are too large, or that the real one lacks, and can choose the wrong order."], "structure": {"origin_choice": 2, "cell": {"a": 3.719, "c": 9.584}, "sites": [["Ba", "2c", 0.25, 0.25, 0.2844], ["Fe", "2a", 0.75, 0.25, 0], ["B", "2c", 0.25, 0.25, 0.9256]], "relaxed_in": "r²SCAN+rVV10", "starting_structure": "a guess, made by putting other elements into a known structure and scaling its cell"}, "values": {"plasma_frequency_eV": 1.94, "rms_fermi_velocity_1e5_m_per_s": 2.29, "resistivity_times_mean_free_path_1e-16_ohm_m2": 32.1, "lowest_plasma_frequency_eV": 0.62, "highest_plasma_frequency_eV": 2.34, "resistivity_times_mean_free_path_along_best_axis_1e-16_ohm_m2": 22.4, "resistivity_times_mean_free_path_along_worst_axis_1e-16_ohm_m2": 231}, "ground_state": {"method": "r²SCAN+rVV10", "program": "dft", "energy_above_hull_meV_per_atom": 193, "magnetic_order": "antiferromagnetic"}, "notes_on_the_results": {"notes": ["The plasma frequency is 2.34 eV in the ab plane and 0.62 along c, with a root mean square of 1.94. On their own k-mesh, these sums have 0.61 states per eV and atom at the Fermi level.", "The resistivity times λ is 22.4 × 10⁻¹⁶ Ω m² in the ab plane and 231 along c, with a harmonic mean of 32.1."]}, "run_times": {"this_property": ["r²SCAN+rVV10 single point with band energies, 10 runs (12 atoms, 392 k-points, spin-polarised): from 15 s (bands at 45 k-points) to 66 s (bands at 220 k-points) on 16 vCPUs (AMD EPYC), summing to 7.7 min.", "BoltzTraP2, band interpolation and Boltzmann transport, 5 runs (12 atoms, 16 bands): from 3 s (45 irreducible k-points) to 17 s (1,368 irreducible k-points) on 4 vCPUs (AMD EPYC), summing to 36 s.", "Together these used 2.1 vCPU-hours."]}}